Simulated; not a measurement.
{"formula": "BaCrWO6", "space_group": "C2", "property": "refractive index and optical absorption", "method": {"name": "r²SCAN+U by independent particles, moved to HSE06's gap, without excitons, local fields, phonons or spin–orbit coupling", "program": "dft", "known_error": "We have no test on magnets, and in our tests on 54 other crystals with direct gaps over 1.2 eV, it missed the refractive index measured below the gap by 3% on average."}, "notes": ["The onsets share the error of HSE06's gap. In our tests on 44 magnetic insulators of 3d metals, HSE06 missed the measured gap, mostly an edge of absorption, by 0.7 eV on average, and was usually too wide.", "Coordinates of k are in the reciprocal axes of the conventional cell.", "The remaining notes are on the crystal's structure and ground state.", "In our tests on oxides, the gap in r²SCAN with a U missed measured ones by 0.5 eV on average, and was about as often too wide as too narrow.", "r²SCAN+U can choose the wrong magnetic order, or give one to a crystal that really has none."], "caution": "Some of these results are doubtful; see the notes after them.", "values": {"refractive_index_at_long_wavelengths": 2.08, "electronic_permittivity": 4.33, "refractive_index_at_589_nm": 2.19, "refractive_index_at_589_nm_by_polarisation": {"at 16° from c": 2.01, "along b": 2.22, "at 18° from a": 2.31}, "birefringence_at_long_wavelengths": 0.213, "birefringence_at_589_nm": 0.297, "abbe_number": null, "onset_of_direct_absorption_at_1_per_μm_eV": 2.74, "onset_above_band_gap_eV": 0.03, "onset_of_direct_absorption_at_10_per_μm_eV": 2.76, "direct_absorption_at_589_nm_per_μm": 0, "efficiency_of_an_ideal_solar_cell_0.5_μm_thick_by_direct_absorption_percent": 7.3}, "structure": {"cell": {"a": 5.071, "b": 9.101, "c": 5.675, "beta": 91.91}, "sites": [["Ba", "2a", 0, 0, 0], ["Cr", "2b", 0, 0.3421, 0.5], ["W", "2b", 0, 0.6665, 0.5], ["O", "4c", 0.1067, 0.5013, 0.3127], ["O", "4c", 0.2029, 0.2045, 0.3014], ["O", "4c", 0.2052, 0.7966, 0.3066]], "relaxed_in": "r²SCAN+U (U = 1 eV on Cr and 3 eV on W)", "starting_structure": "a calculated one from the Alexandria database"}, "ground_state": {"method": "r²SCAN+U", "program": "dft", "energy_above_hull_meV_per_atom": 87, "magnetic_order": "ferromagnetic", "kind_of_order_is_decided_in_this_method": false}, "notes_on_the_results": {"notes": ["Every transition is moved up by 1.61 eV, which makes the least direct gap 2.74 eV, as in HSE06. The band gap in HSE06 is 2.71 eV, and without phonons nothing is absorbed between the two.", "The transition across r²SCAN+U's least direct gap, at a point near k = (0.34, 0.02, −0.19), is weak: its Kane energy 2|p|²/m is 0.11 eV, as a mean over polarisations. No transition at that point up to 3.0 eV higher has a mean Kane energy of 1 eV. But absorption is strong just above that gap, so the transition across the least direct gap doesn't describe the edge.", "Some polarisation reaches 1 per μm at 2.74 eV, and at 2.94 eV all of them do, a spread of 0.20 eV. The first polarisation lies nearly perpendicular to the bc plane and the last along c, 83° apart.", "Up to 10 eV, the mean ε₂, smoothed by 0.1 eV, has peaks of 1.9 at 2.8 eV, 1.4 at 4.9 eV, 6.0 at 7.1 eV and 5.4 at 7.8 eV.", "The mean index rises by 0.1651 from 656 to 486 nm, for an Abbe number of 7.2, which doesn't count, since the crystal absorbs at or near those wavelengths.", "Sunlight (AM1.5G) offers 3.9 mA/cm² above the band gap of 2.71 eV, of which a film 500 nm thick on a mirror, with no reflection at its front, absorbs 3.3. With only the radiative loss of a perfect absorber with that gap, a film's efficiency would be 7.3%. That is as uncertain as the absorption near the edge.", "The shift exceeds the gap that it corrects, so the strength of the absorption near the edge is uncertain. Where that absorption is strong, the index is uncertain too, even at long wavelengths. In a magnet one shift for all transitions is crude, and those within an ion's own shell, which colour many such crystals, are missing. If p, d or f levels of W form a band edge, spin–orbit coupling mixes them, which can brighten a weak or forbidden transition, though not one that parity forbids, and can shrink the spread between polarisations.", "The remaining notes are on the crystal's structure and ground state.", "The magnetic order is undecided, since the lowest states are too close to rank with confidence."]}, "run_times": {"this_property": ["HSE06 single point with band energies (9 atoms, 4×4×4 k-mesh, bands at 4 k-points, spin-polarised): 40 s on 16 vCPUs (AMD EPYC).", "r²SCAN+U single point with independent-particle optics, 2 runs (9 atoms, 320 k-points, spin-polarised): 35 s (1 k-point for the optics, 28 empty bands) and 3.7 min (44 empty bands, k·p interpolation between the k-points) on 16 vCPUs (AMD EPYC).", "Together these used 79 vCPU-minutes."]}}